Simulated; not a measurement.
{"formula": "NaMgAs", "space_group": "P4/nmm", "property": "band gap under pressure", "method": {"name": "r²SCAN, from cells of slightly less and more volume with the shape and atoms relaxed, at 0 K", "program": "dft", "known_error": "In our tests of r²SCAN on nine mostly stiff crystals without moments, the gap's dE/d ln V was on average 1.0 eV from the measured one and its dE/dP 7 meV per GPa, though a soft crystal's error per GPa can be many times that."}, "notes": ["The remaining notes are on the crystal's structure and ground state.", "The gap in r²SCAN is typically 20 to 30% too narrow, by our tests."], "structure": {"origin_choice": 2, "cell": {"a": 4.393, "c": 7.111}, "sites": [["Na", "2c", 0.25, 0.25, 0.3674], ["Mg", "2a", 0.75, 0.25, 0], ["As", "2c", 0.25, 0.25, 0.7843]], "relaxed_in": "r²SCAN", "starting_structure": "a measured one from the Crystallography Open Database"}, "values": {"gap_slope_with_pressure_meV_per_GPa": 117, "gap_slope_with_log_volume_eV": -4.29, "least_direct_gap_slope_with_log_volume_eV": -4.29, "hydrostatic_bulk_modulus_GPa": 36.5}, "ground_state": {"method": "r²SCAN", "program": "dft", "energy_above_hull_meV_per_atom": 0, "band_gap_eV": 1.7, "magnetic_order": "none"}, "notes_on_the_results": {"notes": ["With 2% less and more volume (steps of 0.02 in ln V), and the shape and atoms relaxed, the pressure changes by +0.76 and −0.70 GPa, which is a bulk modulus of 36.5 GPa. Each 1% of volume changes a by 0.34% and c by 0.33%.", "The r²SCAN gap changes by +87 meV when squeezed and by −85 meV when stretched, so dE/d ln V is −4.29 eV and dE/dP is 117.3 meV per GPa.", "The gap stays direct, so the least direct gap has nearly the same slope."]}, "run_times": {"this_property": ["r²SCAN relaxation in a fixed cell, 5 runs (6 atoms, 294 k-points): from 8 s (1 step) to 16 s (3 steps) on 4 vCPUs (AMD EPYC), summing to 56 s.", "r²SCAN single point with band energies, 3 runs (6 atoms, 64 k-points, bands at 24 k-points): 6 to 8 s each on 4 vCPUs (AMD EPYC), summing to 20 s.", "Together these used 5.1 vCPU-minutes."]}}